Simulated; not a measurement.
{"material": "amorphous Nb₀.₉Mg₀.₁O₂.₃₅ on GaN", "family": "amorphous insulators on GaN and silicon carbide", "design": {"channel": "GaN", "host": "Nb", "guest": "Mg", "share": 0.1, "nitrogen": 0}, "what": "one periodic stack of amorphous Nb₀.₉Mg₀.₁O₂.₃₅ and GaN(0001), with two interfaces", "formula": "Ga120Mg3Nb28H18N120O82", "method": "Quenched from the melt with the learned potential PET-MAD, and partly relaxed in r²SCAN with the channel's inner planes held. The barriers use this stack's line-up, HSE06 edges for the channel, and dielectric-dependent PBE0 edges for the vibrating glass. The channel is two mirrored halves, whose backs are capped with hydrogen and face each other across a gap.", "check_against_measurements": {"summary": "Barriers for holes were compared with 18 photoemission values from three groups, mostly of simple oxides on GaN. A change of insulator within one group's values was 0.63 eV off, against 1.03 eV for predicting no change, but among the metal oxides alone it was hardly better than predicting no change. Barriers for electrons failed the same check (1.6 eV off, no better than no change), and oxynitrides, the interface's own dipole and the other properties are unchecked.", "properties": {"barrier for holes": {"bar": "missed, with an error in a change of 0.63 eV, where 0.5 was allowed and predicting no change gives 1.03", "least_change_taken_as_resolved": "0.65 eV"}}, "failed": {"barrier for electrons": "an error in a change of 1.63 eV, against a bar of 0.50 and 1.60 for predicting no change"}}, "known_limit": "Against 12 measured cases on GaN and SiC, ten of this method's conduction edges were within about 0.8 eV, as often high as low. MgO's was about 3 eV too low, and that of an oxide of Al and Ti 1.5 eV too high. So a change in the barrier for electrons between insulators was no better than predicting none.", "caveats": ["By our own rule, a cell is partly crystallised if its cations' strongest Bragg peak is over half a perfect crystal's. Glassy ones have 0.15 to 0.4 of it, and some lie between.", "The hybrid's gaps of these glasses can miss those of real films by about 2 eV either way. Silica's is 9.9 eV against a measured 8.9 (Afanas'ev and Stesmans, 2000), and MgO's barriers on GaN are 2.3 eV for holes and 0.1 for electrons, against a measured 1.2 and 2.8 (Supardan and colleagues, 2019)."], "quench_ps": 13.8, "partly_crystallised": false, "strongest_bragg_peak_of_the_cations": 0.294, "barriers_ev": {"electrons": 0.908, "holes": 1.4}, "r2scan_gap_at_one_k_point_ev": 2.393, "largest_force_left_ev_angstrom": 0.382, "structure_from_learned_potential": {"lattice_angstrom": [[9.567, 5.524, 0.0], [-9.567, 5.524, 0.0], [0.0, 0.0, 51.721]], "sites_fractional": [["Ga", 0.004, 0.505, 0.5417], ["Ga", 0.1692, 0.845, 0.542], ["Ga", 0.0, 0.0046, 0.5407], ["Ga", 0.1753, 0.3411, 0.5438], ["Ga", 0.3391, 0.6695, 0.5424], ["Ga", 0.3417, 0.171, 0.5438], ["Ga", 0.5026, 0.5027, 0.5434], ["Ga", 0.6677, 0.8385, 0.5418], ["Ga", 0.4995, 0.9991, 0.542], ["Ga", 0.6727, 0.3431, 0.5433], ["Ga", 0.838, 0.6723, 0.5419], ["Ga", 0.8367, 0.1738, 0.5405], ["N", 0.1719, 0.6752, 0.5314], ["N", 0.3383, 0.0067, 0.5296], ["N", 0.1729, 0.1713, 0.5316], ["N", 0.3385, 0.5041, 0.5295], ["N", 0.5021, 0.8353, 0.5289], ["N", 0.505, 0.3386, 0.5302], ["N", 0.6693, 0.6707, 0.5311], ["N", 0.8337, 0.0049, 0.5289], ["N", 0.6666, 0.172, 0.5311], ["N", 0.8375, 0.505, 0.5295], ["N", 0.9998, 0.8381, 0.5288], ["N", 0.0074, 0.3393, 0.5303], ["Ga", 0.168, 0.6683, 0.4928], ["Ga", 0.3341, 0.0014, 0.4922], ["Ga", 0.1685, 0.1679, 0.4929], ["Ga", 0.3343, 0.5005, 0.4923], ["Ga", 0.5001, 0.8333, 0.4919], ["Ga", 0.5007, 0.3341, 0.4926], ["Ga", 0.6666, 0.6668, 0.4927], ["Ga", 0.833, 0.0, 0.4917], ["Ga", 0.6659, 0.1675, 0.4926], ["Ga", 0.8333, 0.5003, 0.4921], ["Ga", 0.9997, 0.8335, 0.4917], ["Ga", 0.0019, 0.3344, 0.4923], ["N", 0.0, 0.5, 0.4799], ["N", 0.1667, 0.8333, 0.4799], ["N", 0.0, 0.0, 0.4799], ["N", 0.1667, 0.3333, 0.4799], ["N", 0.3333, 0.6667, 0.4799], ["N", 0.3333, 0.1667, 0.4799], ["N", 0.5, 0.5, 0.4799], ["N", 0.6667, 0.8333, 0.4799], ["N", 0.5, 0.0, 0.4799], ["N", 0.6667, 0.3333, 0.4799], ["N", 0.8333, 0.6667, 0.4799], ["N", 0.8333, 0.1667, 0.4799], ["Ga", 0.0, 0.5, 0.442], ["Ga", 0.1667, 0.8333, 0.442], ["Ga", 0.0, 0.0, 0.442], ["Ga", 0.1667, 0.3333, 0.442], ["Ga", 0.3333, 0.6667, 0.442], ["Ga", 0.3333, 0.1667, 0.442], ["Ga", 0.5, 0.5, 0.442], ["Ga", 0.6667, 0.8333, 0.442], ["Ga", 0.5, 0.0, 0.442], ["Ga", 0.6667, 0.3333, 0.442], ["Ga", 0.8333, 0.6667, 0.442], ["Ga", 0.8333, 0.1667, 0.442], ["N", 0.1667, 0.6667, 0.4297], ["N", 0.3333, 1.0, 0.4297], ["N", 0.1667, 0.1667, 0.4297], ["N", 0.3333, 0.5, 0.4297], ["N", 0.5, 0.8333, 0.4297], ["N", 0.5, 0.3333, 0.4297], ["N", 0.6667, 0.6667, 0.4297], ["N", 0.8333, 1.0, 0.4297], ["N", 0.6667, 0.1667, 0.4297], ["N", 0.8333, 0.5, 0.4297], ["N", 0.0, 0.8333, 0.4297], ["N", 1.0, 0.3333, 0.4297], ["Ga", 0.1667, 0.6667, 0.3918], ["Ga", 0.3333, 1.0, 0.3918], ["Ga", 0.1667, 0.1667, 0.3918], ["Ga", 0.3333, 0.5, 0.3918], ["Ga", 0.5, 0.8333, 0.3918], ["Ga", 0.5, 0.3333, 0.3918], ["Ga", 0.6667, 0.6667, 0.3918], ["Ga", 0.8333, 1.0, 0.3918], ["Ga", 0.6667, 0.1667, 0.3918], ["Ga", 0.8333, 0.5, 0.3918], ["Ga", 0.0, 0.8333, 0.3918], ["Ga", 1.0, 0.3333, 0.3918], ["N", 0.0, 0.5, 0.3795], ["N", 0.1667, 0.8333, 0.3795], ["N", 0.0, 0.0, 0.3795], ["N", 0.1667, 0.3333, 0.3795], ["N", 0.3333, 0.6667, 0.3795], ["N", 0.3333, 0.1667, 0.3795], ["N", 0.5, 0.5, 0.3795], ["N", 0.6667, 0.8333, 0.3795], ["N", 0.5, 0.0, 0.3795], ["N", 0.6667, 0.3333, 0.3795], ["N", 0.8333, 0.6667, 0.3795], ["N", 0.8333, 0.1667, 0.3795], ["Ga", 0.0, 0.5, 0.3416], ["Ga", 0.1667, 0.8333, 0.3416], ["Ga", 0.0, 0.0, 0.3416], ["Ga", 0.1667, 0.3333, 0.3416], ["Ga", 0.3333, 0.6667, 0.3416], ["Ga", 0.3333, 0.1667, 0.3416], ["Ga", 0.5, 0.5, 0.3416], ["Ga", 0.6667, 0.8333, 0.3416], ["Ga", 0.5, 0.0, 0.3416], ["Ga", 0.6667, 0.3333, 0.3416], ["Ga", 0.8333, 0.6667, 0.3416], ["Ga", 0.8333, 0.1667, 0.3416], ["N", 0.1667, 0.6667, 0.3292], ["N", 0.3333, 1.0, 0.3292], ["N", 0.1667, 0.1667, 0.3292], ["N", 0.3333, 0.5, 0.3292], ["N", 0.5, 0.8333, 0.3292], ["N", 0.5, 0.3333, 0.3292], ["N", 0.6667, 0.6667, 0.3292], ["N", 0.8333, 1.0, 0.3292], ["N", 0.6667, 0.1667, 0.3292], ["N", 0.8333, 0.5, 0.3292], ["N", 0.0, 0.8333, 0.3292], ["N", 1.0, 0.3333, 0.3292], ["H", 0.3333, 1.0, 0.3095], ["H", 0.1667, 0.1667, 0.3095], ["H", 0.3333, 0.5, 0.3095], ["H", 0.5, 0.8333, 0.3095], ["H", 0.6667, 0.6667, 0.3095], ["H", 0.6667, 0.1667, 0.3095], ["H", 0.8333, 0.5, 0.3095], ["H", 0.0, 0.8333, 0.3095], ["H", 1.0, 0.3333, 0.3095], ["Ga", 0.9963, 0.5, 0.9978], ["Ga", 0.1639, 0.838, 0.9992], ["Ga", 0.9983, 0.0036, 0.0003], ["Ga", 0.17, 0.3378, 0.998], ["Ga", 0.3355, 0.6722, 0.9996], ["Ga", 0.3362, 0.1697, 0.0008], ["Ga", 0.4998, 0.5034, 0.9987], ["Ga", 0.6662, 0.8318, 0.0012], ["Ga", 0.4983, 0.0008, 0.0029], ["Ga", 0.6671, 0.3357, 0.9998], ["Ga", 0.8318, 0.6669, 0.0021], ["Ga", 0.8289, 0.1649, 0.001], ["N", 0.1649, 0.6691, 0.0103], ["N", 0.3301, 0.0008, 0.0134], ["N", 0.1679, 0.1708, 0.0115], ["N", 0.3333, 0.5038, 0.0117], ["N", 0.5005, 0.8336, 0.0132], ["N", 0.5013, 0.3382, 0.0118], ["N", 0.6633, 0.6647, 0.0133], ["N", 0.8317, 0.9997, 0.0136], ["N", 0.6644, 0.1692, 0.013], ["N", 0.834, 0.5003, 0.0129], ["N", 0.9983, 0.8367, 0.0125], ["N", 0.0007, 0.3345, 0.0107], ["Ga", 0.1662, 0.6669, 0.0492], ["Ga", 0.3322, 0.9998, 0.0506], ["Ga", 0.1668, 0.1677, 0.0497], ["Ga", 0.3337, 0.5004, 0.0496], ["Ga", 0.5001, 0.8326, 0.0506], ["Ga", 0.5008, 0.3347, 0.0498], ["Ga", 0.6657, 0.6659, 0.0505], ["Ga", 0.8332, 0.9997, 0.0506], ["Ga", 0.6667, 0.1675, 0.0506], ["Ga", 0.8338, 0.4996, 0.0502], ["Ga", 0.0001, 0.8341, 0.0502], ["Ga", 0.0009, 0.334, 0.0493], ["N", 0.0, 0.5, 0.0626], ["N", 0.1667, 0.8333, 0.0626], ["N", 0.0, 0.0, 0.0626], ["N", 0.1667, 0.3333, 0.0626], ["N", 0.3333, 0.6667, 0.0626], ["N", 0.3333, 0.1667, 0.0626], ["N", 0.5, 0.5, 0.0626], ["N", 0.6667, 0.8333, 0.0626], ["N", 0.5, 0.0, 0.0626], ["N", 0.6667, 0.3333, 0.0626], ["N", 0.8333, 0.6667, 0.0626], ["N", 0.8333, 0.1667, 0.0626], ["Ga", 0.0, 0.5, 0.1004], ["Ga", 0.1667, 0.8333, 0.1004], ["Ga", 0.0, 0.0, 0.1004], ["Ga", 0.1667, 0.3333, 0.1004], ["Ga", 0.3333, 0.6667, 0.1004], ["Ga", 0.3333, 0.1667, 0.1004], ["Ga", 0.5, 0.5, 0.1004], ["Ga", 0.6667, 0.8333, 0.1004], ["Ga", 0.5, 0.0, 0.1004], ["Ga", 0.6667, 0.3333, 0.1004], ["Ga", 0.8333, 0.6667, 0.1004], ["Ga", 0.8333, 0.1667, 0.1004], ["N", 0.1667, 0.6667, 0.1128], ["N", 0.3333, 1.0, 0.1128], ["N", 0.1667, 0.1667, 0.1128], ["N", 0.3333, 0.5, 0.1128], ["N", 0.5, 0.8333, 0.1128], ["N", 0.5, 0.3333, 0.1128], ["N", 0.6667, 0.6667, 0.1128], ["N", 0.8333, 1.0, 0.1128], ["N", 0.6667, 0.1667, 0.1128], ["N", 0.8333, 0.5, 0.1128], ["N", 0.0, 0.8333, 0.1128], ["N", 1.0, 0.3333, 0.1128], ["Ga", 0.1667, 0.6667, 0.1506], ["Ga", 0.3333, 1.0, 0.1506], ["Ga", 0.1667, 0.1667, 0.1506], ["Ga", 0.3333, 0.5, 0.1506], ["Ga", 0.5, 0.8333, 0.1506], ["Ga", 0.5, 0.3333, 0.1506], ["Ga", 0.6667, 0.6667, 0.1506], ["Ga", 0.8333, 1.0, 0.1506], ["Ga", 0.6667, 0.1667, 0.1506], ["Ga", 0.8333, 0.5, 0.1506], ["Ga", 0.0, 0.8333, 0.1506], ["Ga", 1.0, 0.3333, 0.1506], ["N", 0.0, 0.5, 0.163], ["N", 0.1667, 0.8333, 0.163], ["N", 0.0, 0.0, 0.163], ["N", 0.1667, 0.3333, 0.163], ["N", 0.3333, 0.6667, 0.163], ["N", 0.3333, 0.1667, 0.163], ["N", 0.5, 0.5, 0.163], ["N", 0.6667, 0.8333, 0.163], ["N", 0.5, 0.0, 0.163], ["N", 0.6667, 0.3333, 0.163], ["N", 0.8333, 0.6667, 0.163], ["N", 0.8333, 0.1667, 0.163], ["Ga", 0.0, 0.5, 0.2009], ["Ga", 0.1667, 0.8333, 0.2009], ["Ga", 0.0, 0.0, 0.2009], ["Ga", 0.1667, 0.3333, 0.2009], ["Ga", 0.3333, 0.6667, 0.2009], ["Ga", 0.3333, 0.1667, 0.2009], ["Ga", 0.5, 0.5, 0.2009], ["Ga", 0.6667, 0.8333, 0.2009], ["Ga", 0.5, 0.0, 0.2009], ["Ga", 0.6667, 0.3333, 0.2009], ["Ga", 0.8333, 0.6667, 0.2009], ["Ga", 0.8333, 0.1667, 0.2009], ["N", 0.1667, 0.6667, 0.2132], ["N", 0.3333, 1.0, 0.2132], ["N", 0.1667, 0.1667, 0.2132], ["N", 0.3333, 0.5, 0.2132], ["N", 0.5, 0.8333, 0.2132], ["N", 0.5, 0.3333, 0.2132], ["N", 0.6667, 0.6667, 0.2132], ["N", 0.8333, 1.0, 0.2132], ["N", 0.6667, 0.1667, 0.2132], ["N", 0.8333, 0.5, 0.2132], ["N", 0.0, 0.8333, 0.2132], ["N", 1.0, 0.3333, 0.2132], ["H", 0.3333, 1.0, 0.233], ["H", 0.1667, 0.1667, 0.233], ["H", 0.3333, 0.5, 0.233], ["H", 0.5, 0.8333, 0.233], ["H", 0.6667, 0.6667, 0.233], ["H", 0.6667, 0.1667, 0.233], ["H", 0.8333, 0.5, 0.233], ["H", 0.0, 0.8333, 0.233], ["H", 1.0, 0.3333, 0.233], ["O", 0.0335, 0.4875, 0.8625], ["O", 0.6055, 0.8695, 0.8786], ["O", 0.1905, 0.4228, 0.6274], ["O", 0.4989, 0.5251, 0.9622], ["O", 0.1471, 0.7715, 0.7105], ["O", 0.7272, 0.5571, 0.7488], ["O", 0.4625, 0.9638, 0.9684], ["Nb", 0.816, 0.0252, 0.5962], ["O", 0.9624, 0.0047, 0.5763], ["O", 0.8467, 0.7327, 0.841], ["O", 0.0947, 0.2385, 0.67], ["O", 0.6658, 0.8662, 0.5776], ["Nb", 0.8171, 0.437, 0.9395], ["O", 0.7646, 0.2994, 0.9141], ["O", 0.3708, 0.6598, 0.5775], ["O", 0.7728, 0.0679, 0.6661], ["O", 0.2208, 0.6581, 0.6697], ["O", 0.4672, 0.945, 0.5761], ["O", 0.9855, 0.6534, 0.6693], ["Nb", 0.0844, 0.8791, 0.6913], ["O", 0.6775, 0.8198, 0.9656], ["Nb", 0.0902, 0.583, 0.7003], ["Nb", 0.8244, 0.9995, 0.9466], ["O", 0.4571, 0.7351, 0.7078], ["O", 0.9707, 0.9334, 0.6684], ["Nb", 0.5974, 0.8991, 0.691], ["Nb", 0.1622, 0.7306, 0.6436], ["O", 0.5699, 0.5988, 0.8635], ["O", 0.4615, 0.5627, 0.7535], ["Nb", 0.7687, 0.5882, 0.7125], ["Nb", 0.4743, 0.8284, 0.6013], ["O", 0.9699, 0.4905, 0.9624], ["O", 0.8358, 0.17, 0.5764], ["O", 0.9079, 0.1156, 0.9178], ["Nb", 0.3431, 0.5281, 0.9409], ["O", 0.1696, 0.0904, 0.9225], ["Nb", 0.8948, 0.5608, 0.5993], ["O", 0.5792, 0.5623, 0.708], ["Nb", 0.4446, 0.8704, 0.9383], ["O", 0.3519, 0.4709, 0.6823], ["O", 0.2371, 0.4173, 0.9143], ["O", 0.3525, 0.1675, 0.9652], ["Nb", 0.2522, 0.2567, 0.6914], ["O", 0.1728, 0.057, 0.7037], ["Nb", 0.3945, 0.5449, 0.7174], ["O", 0.2042, 0.3683, 0.9622], ["Nb", 0.8432, 0.4624, 0.658], ["O", 0.9852, 0.0307, 0.9649], ["O", 0.6491, 0.9784, 0.6193], ["Nb", 0.5687, 0.4957, 0.7713], ["O", 0.8015, 0.8282, 0.9247], ["O", 0.2842, 0.337, 0.724], ["O", 0.1978, 0.5346, 0.7194], ["Mg", 0.5239, 0.473, 0.6683], ["O", 0.1646, 0.0577, 0.6188], ["O", 0.1939, 0.8944, 0.6615], ["O", 0.7485, 0.4757, 0.626], ["O", 0.7469, 0.4481, 0.8603], ["Nb", 0.4922, 0.6876, 0.8836], ["Nb", 0.6989, 0.5742, 0.8425], ["O", 0.3626, 0.9628, 0.9218], ["O", 0.6752, 0.8027, 0.6688], ["Nb", 0.36, 0.4912, 0.6022], ["O", 0.6813, 0.3413, 0.9642], ["O", 0.8093, 0.6531, 0.9671], ["O", 0.8352, 0.2886, 0.636], ["O", 0.1612, 0.9127, 0.5739], ["Nb", 0.5319, 0.3197, 0.6026], ["O", 0.6939, 0.9954, 0.7167], ["O", 0.8976, 0.5152, 0.713], ["O", 0.1499, 0.8713, 0.9642], ["Nb", 0.0483, 0.9192, 0.6004], ["O", 0.3194, 0.8096, 0.6206], ["O", 0.4673, 0.6669, 0.6195], ["O", 0.624, 0.9567, 0.9263], ["O", 0.4462, 0.4, 0.6243], ["O", 0.9898, 0.5208, 0.9088], ["Mg", 0.7404, 0.0591, 0.8939], ["O", 0.1719, 0.7754, 0.8816], ["O", 0.6887, 0.2815, 0.673], ["O", 0.7947, 0.123, 0.9667], ["Nb", 0.8334, 0.9431, 0.652], ["O", 0.4772, 0.3188, 0.7688], ["Nb", 0.6469, 0.1403, 0.6502], ["O", 0.5028, 0.4883, 0.5793], ["O", 0.3507, 0.6829, 0.9628], ["O", 0.3263, 0.6341, 0.8669], ["O", 0.7409, 0.5411, 0.9224], ["O", 0.4067, 0.2045, 0.5785], ["Nb", 0.6963, 0.6629, 0.9412], ["O", 0.0223, 0.7493, 0.6175], ["O", 0.3389, 0.6924, 0.9155], ["O", 0.4038, 0.2702, 0.6767], ["Nb", 0.0286, 0.3155, 0.6454], ["O", 0.8679, 0.6829, 0.5776], ["O", 0.8068, 0.2136, 0.8697], ["Nb", 0.2546, 0.0232, 0.9424], ["O", 0.7213, 0.5219, 0.6753], ["O", 0.0121, 0.5384, 0.6296], ["Mg", 0.111, 0.2282, 0.9289], ["O", 0.5131, 0.9877, 0.6705], ["O", 0.9885, 0.4164, 0.6742], ["Nb", 0.8582, 0.3886, 0.8791], ["O", 0.5494, 0.1883, 0.6239], ["O", 0.8476, 0.877, 0.6185], ["O", 0.8972, 0.7732, 0.7097], ["O", 0.6968, 0.3893, 0.5794], ["O", 0.9879, 0.5059, 0.5772], ["O", 0.5207, 0.6189, 0.9182], ["Nb", 0.1642, 0.6211, 0.888], ["O", 0.2195, 0.3754, 0.5782], ["O", 0.9386, 0.1333, 0.6262], ["O", 0.626, 0.535, 0.8079]]}, "structure_after_r2scan": {"lattice_angstrom": [[9.567, 5.524, 0.0], [-9.567, 5.524, 0.0], [0.0, 0.0, 51.721]], "sites_fractional": [["Ga", 0.0009, 0.4991, 0.5417], ["Ga", 0.1665, 0.8382, 0.5423], ["Ga", 0.997, 0.9983, 0.5411], ["Ga", 0.1723, 0.3354, 0.5437], ["Ga", 0.3356, 0.6633, 0.5421], ["Ga", 0.3398, 0.1664, 0.544], ["Ga", 0.4999, 0.4977, 0.5433], ["Ga", 0.6642, 0.8317, 0.5415], ["Ga", 0.496, 0.9929, 0.5425], ["Ga", 0.6694, 0.3369, 0.5432], ["Ga", 0.8357, 0.6657, 0.5424], ["Ga", 0.8338, 0.1673, 0.5411], ["N", 0.1687, 0.6691, 0.5313], ["N", 0.3354, 0.0013, 0.5299], ["N", 0.1701, 0.1655, 0.5318], ["N", 0.3359, 0.4985, 0.5294], ["N", 0.499, 0.8301, 0.5289], ["N", 0.5026, 0.3337, 0.5303], ["N", 0.6676, 0.6651, 0.531], ["N", 0.8312, 0.9994, 0.529], ["N", 0.6639, 0.1659, 0.5313], ["N", 0.8346, 0.4993, 0.5295], ["N", 0.9975, 0.8325, 0.5292], ["N", 0.0039, 0.333, 0.5304], ["Ga", 0.1674, 0.6676, 0.4928], ["Ga", 0.3338, 0.0007, 0.4924], ["Ga", 0.168, 0.167, 0.4931], ["Ga", 0.334, 0.4998, 0.4922], ["Ga", 0.4998, 0.833, 0.4919], ["Ga", 0.5003, 0.3335, 0.4927], ["Ga", 0.6666, 0.6661, 0.4928], ["Ga", 0.8328, 0.9996, 0.4918], ["Ga", 0.6656, 0.1666, 0.4928], ["Ga", 0.8331, 0.4999, 0.4921], ["Ga", 0.9994, 0.8329, 0.492], ["Ga", 0.0013, 0.3334, 0.4924], ["N", 0.0, 0.5, 0.4799], ["N", 0.1667, 0.8333, 0.4799], ["N", 0.0, 0.0, 0.4799], ["N", 0.1667, 0.3333, 0.4799], ["N", 0.3333, 0.6667, 0.4799], ["N", 0.3333, 0.1667, 0.4799], ["N", 0.5, 0.5, 0.4799], ["N", 0.6667, 0.8333, 0.4799], ["N", 0.5, 0.0, 0.4799], ["N", 0.6667, 0.3333, 0.4799], ["N", 0.8333, 0.6667, 0.4799], ["N", 0.8333, 0.1667, 0.4799], ["Ga", 0.0, 0.5, 0.442], ["Ga", 0.1667, 0.8333, 0.442], ["Ga", 0.0, 0.0, 0.442], ["Ga", 0.1667, 0.3333, 0.442], ["Ga", 0.3333, 0.6667, 0.442], ["Ga", 0.3333, 0.1667, 0.442], ["Ga", 0.5, 0.5, 0.442], ["Ga", 0.6667, 0.8333, 0.442], ["Ga", 0.5, 0.0, 0.442], ["Ga", 0.6667, 0.3333, 0.442], ["Ga", 0.8333, 0.6667, 0.442], ["Ga", 0.8333, 0.1667, 0.442], ["N", 0.1667, 0.6667, 0.4297], ["N", 0.3333, 1.0, 0.4297], ["N", 0.1667, 0.1667, 0.4297], ["N", 0.3333, 0.5, 0.4297], ["N", 0.5, 0.8333, 0.4297], ["N", 0.5, 0.3333, 0.4297], ["N", 0.6667, 0.6667, 0.4297], ["N", 0.8333, 1.0, 0.4297], ["N", 0.6667, 0.1667, 0.4297], ["N", 0.8333, 0.5, 0.4297], ["N", 0.0, 0.8333, 0.4297], ["N", 1.0, 0.3333, 0.4297], ["Ga", 0.1667, 0.6667, 0.3918], ["Ga", 0.3333, 1.0, 0.3918], ["Ga", 0.1667, 0.1667, 0.3918], ["Ga", 0.3333, 0.5, 0.3918], ["Ga", 0.5, 0.8333, 0.3918], ["Ga", 0.5, 0.3333, 0.3918], ["Ga", 0.6667, 0.6667, 0.3918], ["Ga", 0.8333, 1.0, 0.3918], ["Ga", 0.6667, 0.1667, 0.3918], ["Ga", 0.8333, 0.5, 0.3918], ["Ga", 0.0, 0.8333, 0.3918], ["Ga", 1.0, 0.3333, 0.3918], ["N", 0.0, 0.5, 0.3795], ["N", 0.1667, 0.8333, 0.3795], ["N", 0.0, 0.0, 0.3795], ["N", 0.1667, 0.3333, 0.3795], ["N", 0.3333, 0.6667, 0.3795], ["N", 0.3333, 0.1667, 0.3795], ["N", 0.5, 0.5, 0.3795], ["N", 0.6667, 0.8333, 0.3795], ["N", 0.5, 0.0, 0.3795], ["N", 0.6667, 0.3333, 0.3795], ["N", 0.8333, 0.6667, 0.3795], ["N", 0.8333, 0.1667, 0.3795], ["Ga", 0.0, 0.5, 0.3416], ["Ga", 0.1667, 0.8333, 0.3416], ["Ga", 0.0, 0.0, 0.3416], ["Ga", 0.1667, 0.3333, 0.3416], ["Ga", 0.3333, 0.6667, 0.3416], ["Ga", 0.3333, 0.1667, 0.3416], ["Ga", 0.5, 0.5, 0.3416], ["Ga", 0.6667, 0.8333, 0.3416], ["Ga", 0.5, 0.0, 0.3416], ["Ga", 0.6667, 0.3333, 0.3416], ["Ga", 0.8333, 0.6667, 0.3416], ["Ga", 0.8333, 0.1667, 0.3416], ["N", 0.1667, 0.6667, 0.3292], ["N", 0.3333, 1.0, 0.3292], ["N", 0.1667, 0.1667, 0.3292], ["N", 0.3333, 0.5, 0.3292], ["N", 0.5, 0.8333, 0.3292], ["N", 0.5, 0.3333, 0.3292], ["N", 0.6667, 0.6667, 0.3292], ["N", 0.8333, 1.0, 0.3292], ["N", 0.6667, 0.1667, 0.3292], ["N", 0.8333, 0.5, 0.3292], ["N", 0.0, 0.8333, 0.3292], ["N", 1.0, 0.3333, 0.3292], ["H", 0.3333, 1.0, 0.3095], ["H", 0.1667, 0.1667, 0.3095], ["H", 0.3333, 0.5, 0.3095], ["H", 0.5, 0.8333, 0.3095], ["H", 0.6667, 0.6667, 0.3095], ["H", 0.6667, 0.1667, 0.3095], ["H", 0.8333, 0.5, 0.3095], ["H", 0.0, 0.8333, 0.3095], ["H", 1.0, 0.3333, 0.3095], ["Ga", 0.9965, 0.4983, 0.9976], ["Ga", 0.1656, 0.8365, 0.9997], ["Ga", 0.9976, 0.9993, 0.0001], ["Ga", 0.1717, 0.3347, 0.9986], ["Ga", 0.3333, 0.6673, 0.0003], ["Ga", 0.338, 0.1676, 0.0006], ["Ga", 0.5029, 0.5041, 0.0003], ["Ga", 0.6623, 0.8333, 0.0006], ["Ga", 0.4963, 0.9972, 0.0017], ["Ga", 0.6669, 0.3331, 0.9996], ["Ga", 0.8314, 0.6677, 0.0021], ["Ga", 0.8323, 0.1665, 0.9995], ["N", 0.164, 0.6663, 0.0107], ["N", 0.3315, 0.9995, 0.0136], ["N", 0.168, 0.1666, 0.0114], ["N", 0.3342, 0.5009, 0.0124], ["N", 0.4971, 0.8311, 0.0135], ["N", 0.5026, 0.3372, 0.0121], ["N", 0.6646, 0.6691, 0.0134], ["N", 0.8312, 0.0002, 0.0127], ["N", 0.6658, 0.1662, 0.0122], ["N", 0.8333, 0.5, 0.0124], ["N", 0.9991, 0.8348, 0.0127], ["N", 0.0027, 0.3339, 0.0108], ["Ga", 0.1659, 0.6665, 0.0493], ["Ga", 0.3328, 0.9997, 0.0506], ["Ga", 0.1668, 0.1669, 0.0496], ["Ga", 0.3333, 0.5, 0.05], ["Ga", 0.4997, 0.8327, 0.0506], ["Ga", 0.5007, 0.3341, 0.05], ["Ga", 0.6659, 0.6671, 0.0506], ["Ga", 0.8328, 1.0, 0.0501], ["Ga", 0.6668, 0.1667, 0.05], ["Ga", 0.8338, 0.4998, 0.05], ["Ga", 0.0003, 0.8341, 0.0503], ["Ga", 0.0007, 0.3337, 0.0492], ["N", 0.0, 0.5, 0.0626], ["N", 0.1667, 0.8333, 0.0626], ["N", 0.0, 0.0, 0.0626], ["N", 0.1667, 0.3333, 0.0626], ["N", 0.3333, 0.6667, 0.0626], ["N", 0.3333, 0.1667, 0.0626], ["N", 0.5, 0.5, 0.0626], ["N", 0.6667, 0.8333, 0.0626], ["N", 0.5, 0.0, 0.0626], ["N", 0.6667, 0.3333, 0.0626], ["N", 0.8333, 0.6667, 0.0626], ["N", 0.8333, 0.1667, 0.0626], ["Ga", 0.0, 0.5, 0.1004], ["Ga", 0.1667, 0.8333, 0.1004], ["Ga", 0.0, 0.0, 0.1004], ["Ga", 0.1667, 0.3333, 0.1004], ["Ga", 0.3333, 0.6667, 0.1004], ["Ga", 0.3333, 0.1667, 0.1004], ["Ga", 0.5, 0.5, 0.1004], ["Ga", 0.6667, 0.8333, 0.1004], ["Ga", 0.5, 0.0, 0.1004], ["Ga", 0.6667, 0.3333, 0.1004], ["Ga", 0.8333, 0.6667, 0.1004], ["Ga", 0.8333, 0.1667, 0.1004], ["N", 0.1667, 0.6667, 0.1128], ["N", 0.3333, 1.0, 0.1128], ["N", 0.1667, 0.1667, 0.1128], ["N", 0.3333, 0.5, 0.1128], ["N", 0.5, 0.8333, 0.1128], ["N", 0.5, 0.3333, 0.1128], ["N", 0.6667, 0.6667, 0.1128], ["N", 0.8333, 1.0, 0.1128], ["N", 0.6667, 0.1667, 0.1128], ["N", 0.8333, 0.5, 0.1128], ["N", 0.0, 0.8333, 0.1128], ["N", 1.0, 0.3333, 0.1128], ["Ga", 0.1667, 0.6667, 0.1506], ["Ga", 0.3333, 1.0, 0.1506], ["Ga", 0.1667, 0.1667, 0.1506], ["Ga", 0.3333, 0.5, 0.1506], ["Ga", 0.5, 0.8333, 0.1506], ["Ga", 0.5, 0.3333, 0.1506], ["Ga", 0.6667, 0.6667, 0.1506], ["Ga", 0.8333, 1.0, 0.1506], ["Ga", 0.6667, 0.1667, 0.1506], ["Ga", 0.8333, 0.5, 0.1506], ["Ga", 0.0, 0.8333, 0.1506], ["Ga", 1.0, 0.3333, 0.1506], ["N", 0.0, 0.5, 0.163], ["N", 0.1667, 0.8333, 0.163], ["N", 0.0, 0.0, 0.163], ["N", 0.1667, 0.3333, 0.163], ["N", 0.3333, 0.6667, 0.163], ["N", 0.3333, 0.1667, 0.163], ["N", 0.5, 0.5, 0.163], ["N", 0.6667, 0.8333, 0.163], ["N", 0.5, 0.0, 0.163], ["N", 0.6667, 0.3333, 0.163], ["N", 0.8333, 0.6667, 0.163], ["N", 0.8333, 0.1667, 0.163], ["Ga", 0.0, 0.5, 0.2009], ["Ga", 0.1667, 0.8333, 0.2009], ["Ga", 0.0, 0.0, 0.2009], ["Ga", 0.1667, 0.3333, 0.2009], ["Ga", 0.3333, 0.6667, 0.2009], ["Ga", 0.3333, 0.1667, 0.2009], ["Ga", 0.5, 0.5, 0.2009], ["Ga", 0.6667, 0.8333, 0.2009], ["Ga", 0.5, 0.0, 0.2009], ["Ga", 0.6667, 0.3333, 0.2009], ["Ga", 0.8333, 0.6667, 0.2009], ["Ga", 0.8333, 0.1667, 0.2009], ["N", 0.1667, 0.6667, 0.2132], ["N", 0.3333, 1.0, 0.2132], ["N", 0.1667, 0.1667, 0.2132], ["N", 0.3333, 0.5, 0.2132], ["N", 0.5, 0.8333, 0.2132], ["N", 0.5, 0.3333, 0.2132], ["N", 0.6667, 0.6667, 0.2132], ["N", 0.8333, 1.0, 0.2132], ["N", 0.6667, 0.1667, 0.2132], ["N", 0.8333, 0.5, 0.2132], ["N", 0.0, 0.8333, 0.2132], ["N", 1.0, 0.3333, 0.2132], ["H", 0.3333, 1.0, 0.233], ["H", 0.1667, 0.1667, 0.233], ["H", 0.3333, 0.5, 0.233], ["H", 0.5, 0.8333, 0.233], ["H", 0.6667, 0.6667, 0.233], ["H", 0.6667, 0.1667, 0.233], ["H", 0.8333, 0.5, 0.233], ["H", 0.0, 0.8333, 0.233], ["H", 1.0, 0.3333, 0.233], ["O", 0.9852, 0.4167, 0.8659], ["O", 0.6027, 0.7826, 0.8763], ["O", 0.1786, 0.3867, 0.6278], ["O", 0.5126, 0.5267, 0.9639], ["O", 0.1256, 0.7267, 0.7109], ["O", 0.6954, 0.4856, 0.7473], ["O", 0.4624, 0.9603, 0.9673], ["Nb", 0.8036, 0.9988, 0.596], ["O", 0.9533, 0.9821, 0.5765], ["O", 0.803, 0.6378, 0.8432], ["O", 0.073, 0.1904, 0.6697], ["O", 0.6524, 0.8429, 0.5773], ["Nb", 0.8175, 0.3939, 0.9385], ["O", 0.6932, 0.2643, 0.9118], ["O", 0.357, 0.6443, 0.5772], ["O", 0.7534, 0.0234, 0.6661], ["O", 0.2043, 0.6226, 0.6697], ["O", 0.46, 0.9318, 0.5764], ["O", 0.9663, 0.6141, 0.669], ["Nb", 0.0566, 0.8308, 0.692], ["O", 0.6455, 0.8471, 0.9649], ["Nb", 0.0758, 0.5417, 0.7001], ["Nb", 0.8195, 0.9973, 0.9467], ["O", 0.4373, 0.6872, 0.7077], ["O", 0.9429, 0.8804, 0.6683], ["Nb", 0.5747, 0.8505, 0.6906], ["Nb", 0.1444, 0.6964, 0.6437], ["O", 0.5222, 0.4988, 0.8631], ["O", 0.4386, 0.5055, 0.7532], ["Nb", 0.7439, 0.5335, 0.7121], ["Nb", 0.4575, 0.8066, 0.6008], ["O", 0.9691, 0.4806, 0.9625], ["O", 0.8269, 0.1468, 0.5767], ["O", 0.9181, 0.0773, 0.9164], ["Nb", 0.3547, 0.5163, 0.9431], ["O", 0.1961, 0.0782, 0.9244], ["Nb", 0.8821, 0.5346, 0.5996], ["O", 0.5559, 0.5133, 0.7073], ["Nb", 0.4737, 0.8593, 0.9385], ["O", 0.326, 0.4207, 0.6822], ["O", 0.2198, 0.4084, 0.916], ["O", 0.3716, 0.1602, 0.966], ["Nb", 0.2305, 0.2082, 0.6913], ["O", 0.1422, 0.0085, 0.7043], ["Nb", 0.3743, 0.496, 0.7175], ["O", 0.2162, 0.3522, 0.9631], ["Nb", 0.8284, 0.4214, 0.6585], ["O", 0.9727, 0.0101, 0.9648], ["O", 0.6342, 0.9503, 0.6194], ["Nb", 0.5372, 0.4249, 0.7702], ["O", 0.7619, 0.798, 0.9234], ["O", 0.2636, 0.2881, 0.7238], ["O", 0.1775, 0.4892, 0.7196], ["Mg", 0.4996, 0.426, 0.668], ["O", 0.1436, 0.024, 0.6206], ["O", 0.174, 0.8545, 0.6626], ["O", 0.734, 0.438, 0.6259], ["O", 0.6997, 0.3493, 0.8578], ["Nb", 0.4729, 0.6092, 0.8842], ["Nb", 0.6542, 0.4791, 0.8418], ["O", 0.3693, 0.9267, 0.9213], ["O", 0.6506, 0.7551, 0.6677], ["Nb", 0.3546, 0.4697, 0.6021], ["O", 0.683, 0.3345, 0.9643], ["O", 0.7999, 0.6763, 0.9678], ["O", 0.8211, 0.2509, 0.6365], ["O", 0.154, 0.8885, 0.5753], ["Nb", 0.5279, 0.2925, 0.6039], ["O", 0.6753, 0.9429, 0.7162], ["O", 0.877, 0.4657, 0.7102], ["O", 0.1602, 0.8689, 0.9648], ["Nb", 0.0337, 0.8898, 0.6007], ["O", 0.303, 0.7819, 0.6207], ["O", 0.4527, 0.6438, 0.6193], ["O", 0.6422, 0.9662, 0.9226], ["O", 0.4409, 0.3753, 0.6244], ["O", 0.9447, 0.3641, 0.9133], ["Mg", 0.7488, 0.9597, 0.8913], ["O", 0.1306, 0.6466, 0.9034], ["O", 0.6768, 0.2395, 0.6738], ["O", 0.8242, 0.1515, 0.9636], ["Nb", 0.81, 0.8971, 0.6515], ["O", 0.4392, 0.2492, 0.7661], ["Nb", 0.6313, 0.0987, 0.6506], ["O", 0.4965, 0.48, 0.5791], ["O", 0.3451, 0.659, 0.964], ["O", 0.2984, 0.5653, 0.8719], ["O", 0.7923, 0.5397, 0.9238], ["O", 0.4016, 0.1898, 0.5788], ["Nb", 0.6975, 0.6275, 0.9381], ["O", 0.0051, 0.7195, 0.6185], ["O", 0.4117, 0.684, 0.919], ["O", 0.3821, 0.2216, 0.6766], ["Nb", 0.0169, 0.2765, 0.6454], ["O", 0.8595, 0.6629, 0.5781], ["O", 0.7673, 0.121, 0.8724], ["Nb", 0.2851, 0.0104, 0.9434], ["O", 0.6983, 0.4736, 0.6747], ["O", 0.995, 0.5058, 0.6292], ["Mg", 0.117, 0.2019, 0.9298], ["O", 0.496, 0.9478, 0.6704], ["O", 0.9773, 0.3787, 0.6733], ["Nb", 0.8002, 0.2906, 0.8807], ["O", 0.5368, 0.1569, 0.6241], ["O", 0.8285, 0.842, 0.6174], ["O", 0.8729, 0.7202, 0.7108], ["O", 0.6896, 0.37, 0.5794], ["O", 0.9808, 0.4887, 0.5771], ["O", 0.5095, 0.5295, 0.9173], ["Nb", 0.1215, 0.4963, 0.8926], ["O", 0.2116, 0.3584, 0.5782], ["O", 0.9203, 0.0942, 0.6262], ["O", 0.5901, 0.4537, 0.8064]]}, "definitions": "The barrier for holes is the channel's valence edge less the insulator's, and that for electrons is the insulator's conduction edge less the channel's. By our own rule, the glass's valence edge passes over one filled level for every 20 anions, which in oxides usually puts it 0.2 to 0.7 eV under the highest, and with nitrogen can put it further. Its conduction edge passes over up to as many empty levels that are spread over fewer than ten atoms.", "run_times": ["r²SCAN and HSE06 on the channel's crystal (4 atoms): 11 s on 16 vCPUs (Intel Xeon).", "melt, quench and vibrations of the glass with PET-MAD, 6 runs (104 atoms): 1,626 to 1,750 s each on 4 vCPUs (AMD EPYC).", "r²SCAN relaxation of the glass in the DFT code, 6 runs (104 atoms): 154 to 998 s each on 16 vCPUs (AMD EPYC, Intel Xeon).", "levels of the glass in the DFT code, once with HSE06 and twice with dielectric-dependent PBE0, 6 runs (104 atoms): 451 to 1,021 s each on 16 vCPUs (AMD EPYC, Intel Xeon).", "melt and quench of the insulator on the channel with PET-MAD, 10 runs (281 atoms): 823 to 2,126 s each on 16 vCPUs (AMD EPYC, Intel Xeon).", "r²SCAN relaxation of the stack in the DFT code, 10 runs (371 atoms): 437 to 1,902 s each on 16 vCPUs (AMD EPYC, Intel Xeon)."]}